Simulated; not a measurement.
{"formula": "Pb2Mn2O5", "space_group": "Pnma", "property": "magnetic ground state among collinear orders", "method": {"name": "r²SCAN+U (U = 1.7 eV on Mn)", "program": "dft", "known_error": "On oxides and halides with a U in our tests, it told rightly whether a magnet has a net moment or is an antiferromagnet in 158 of 184, missed measured ordered moments by 0.3 μB on average, and gave an order to 10 of 11 that really have none. Its competing phases and elements may have used any of our builds. Put on one zero, their energies agreed within 0.13 meV per atom in nine of ten, but about one magnetic run in fifty ended in another state."}, "notes": ["The moments are spins alone, and a site's is that within a sphere whose radius is about 0.4 of its atom's shortest bond.", "A label such as Mn1 counts that element's sites, in the structure's order.", "The values with spin–orbit coupling rest on a further run, with no atom moved and the spins started along c. All the others leave it out.", "In our tests on oxides, the gap in r²SCAN with a U missed measured ones by 0.5 eV on average, and was about as often too wide as too narrow."], "caution": "Some of these results are doubtful; see the notes after them.", "structure": {"cell": {"a": 5.835, "b": 3.79, "c": 21.796}, "sites": [["Pb", "4c", 0.0755, 0.25, 0.0707], ["Pb", "4c", 0.1447, 0.25, 0.3111], ["Mn", "4c", 0.4305, 0.25, 0.9501], ["Mn", "4c", 0.3966, 0.25, 0.6856], ["O", "4c", 0.0603, 0.25, 0.1762], ["O", "4c", 0.1024, 0.25, 0.4715], ["O", "4c", 0.1941, 0.25, 0.8934], ["O", "4c", 0.2011, 0.25, 0.6124], ["O", "4c", 0.1555, 0.25, 0.7574]], "relaxed_in": "r²SCAN+U (U = 1.7 eV on Mn)", "starting_structure": "a calculated one from the Materials Project"}, "values": {"magnetic_order": "antiferromagnetic", "kind_of_order_is_decided_in_this_method": true, "net_moment_μB_per_formula_unit": 0.0, "site_moments_μB": {"Mn1": [3.24, -3.24], "Mn2": [3.39, -3.39], "O4": [0.05, -0.05]}, "with_spin_orbit": {"sizes_of_spin_moments_μB": {"Mn": {"from": 3.24, "to": 3.39}}}, "without_it_on_the_same_k_points": {"sizes_of_spin_moments_μB": {"Mn": {"from": 3.24, "to": 3.39}}}, "list_of_orders": [{"order": "the ground state's order (spins opposed in all of the Mn1–Mn1 pairs at 3.00 Å, none at 3.79 Å, none of the Mn2–Mn2 pairs at 3.79 Å, none of the Mn1–Mn2 pairs at 4.02 Å, none at 5.77 Å and all at 5.79 Å)", "energy_meV_per_magnetic_atom": -7.4}, {"order": "parallel spins", "energy_meV_per_magnetic_atom": 0}, {"order": "spins opposed in half of the Mn1–Mn1 pairs at 3.00 Å, none at 3.79 Å, none of the Mn2–Mn2 pairs at 3.79 Å, 1/4 of the Mn1–Mn2 pairs at 4.02 Å, 1/4 at 5.77 Å and 3/4 at 5.79 Å", "energy_meV_per_magnetic_atom": 4.6}, {"order": "spins opposed in half of the Mn1–Mn1 pairs at 3.00 Å, all at 3.79 Å, all of the Mn2–Mn2 pairs at 3.79 Å, all of the Mn1–Mn2 pairs at 4.02 Å, none at 5.77 Å and half at 5.79 Å", "energy_meV_per_magnetic_atom": 83}]}, "ground_state": {"method": "r²SCAN+U", "program": "dft", "energy_above_hull_meV_per_atom": 50}, "notes_on_the_results": {"notes": ["By their coarse meshes of k-points, the list's energies can be several meV off.", "The crystal's relaxation moved far from the starting structure.", "Spins are opposed in all of the Mn1–Mn1 pairs at 3.00 Å and in none at 3.79 Å. The spins form alternating (010) layers, 1.9 Å apart. The pairs that O bridges at over 140° are Mn–O–Mn at 3.79 to 4.30 Å (150 to 177°), all parallel.", "This is the lowest state found from 42 collinear starts. The list's distances and energies, per Mn, are from rougher runs with fewer k-points, on the structure relaxed from parallel spins. With the full k-points, and relaxed only where that promised a gain, this state lies 7.4 meV per Mn below parallel spins. Relaxing this order promised next to no gain, so its structure is the one to which the parallel start relaxed. The list leaves out further states, from +4.9 up.", "The electrons with a U may settle in several states, and this is the lowest that a search found in this cell.", "The ground state's band edges weren't searched for again with spin–orbit coupling, so its gap with that may be too wide."]}}